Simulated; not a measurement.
{"formula": "Ce3S4", "space_group": "I-43d", "property": "a calculation that gave no result", "of": {"calculation": "magnetocrystalline anisotropy", "settings": {"functional": "r2SCAN", "self-consistent": false}}, "method": {"name": "magnetocrystalline anisotropy, for the crystal as relaxed in r²SCAN", "program": "dft"}, "notes": ["The remaining notes are on the crystal's structure and ground state.", "r²SCAN leaves the 4f electron of trivalent Ce at the Fermi level, which can make an insulator a metal. A partly filled 4f shell has several states in r²SCAN, and a calculation can end in one that is up to 0.1 eV per atom above the lowest.", "r²SCAN can give a metal moments that are too large, or that the real one lacks, and can choose the wrong order."], "caution": "The crystal's structure or ground state is in some doubt; see the notes after the results.", "structure": {"cell": {"a": 8.681}, "sites": [["Ce", "12a", 0.375, 0, 0.25], ["S", "16c", 0.074, 0.074, 0.074]], "relaxed_in": "r²SCAN", "starting_structure": "a calculated one from the Materials Project"}, "ground_state": {"method": "r²SCAN", "program": "dft", "energy_above_hull_meV_per_atom": 1, "magnetic_order": "ferromagnetic", "kind_of_order_is_decided_in_this_method": false}, "notes_on_the_results": {"notes": ["No orbital moments are given, since the spins' response to spin–orbit coupling could not be solved. By its cubic symmetry the crystal has no anisotropy of second order.", "The remaining notes are on the crystal's structure and ground state.", "The magnetic order is undecided, since an order that lay near or below parallel spins in rougher runs has no final run on this structure.", "A distortion to a lower symmetry shifts atoms by up to 0.02 Å, which is averaged out in the structure that is given."]}, "run_times": {"this_calculation": ["r²SCAN single point with force-theorem magnetic anisotropy, stopped by an error (28 atoms, 75 k-points, spin-polarised): 37 min on 16 vCPUs (AMD EPYC)."]}}